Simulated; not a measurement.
{"formula": "MgHgS2", "space_group": "Cm", "property": "Seebeck coefficient against doping and temperature", "of": {"carriers": "electrons"}, "method": {"name": "Boltzmann equation at a constant relaxation time, on r²SCAN's bands with spin–orbit coupling", "program": "The DFT code and BoltzTraP2 26.3.1", "known_error": "In our only tests with gaps over 1 eV in r²SCAN, on three oxides and TiCoSb, whose gaps reach 2.2 eV, it fell short of all 14 measured coefficients, typically by a third."}, "notes": ["BoltzTraP2 interpolated the bands from 392 k-points that symmetry leaves distinct, and misses further points near the edges by about 1 meV.", "Each mass is that of one parabolic band with as many electrons and the same conductivity or Seebeck coefficient.", "The values without an axis are for grains of all orientations side by side. In so low a symmetry the axes are the conductivity's principal ones, which are found anew at each doping and temperature.", "While one sign of carrier conducts, the coefficient depends on how the relaxation time changes with energy, and not on its length. The second set of values has scattering in proportion to the density of states, which in doped crystals missed measurements by more, nearly always falling short, and sometimes had the wrong sign.", "The highest power factor is sought among the dopings of 10¹⁷ to 10²¹ per cm³ that give the coefficient the carriers' own sign, and leave the Fermi level within 0.5 eV of the gap.", "Doping only moves the Fermi level in the static crystal's bands, which is crude at 10²¹ per cm³. Phonon drag and polarons are left out, and whether the crystal can be so doped or so heated isn't calculated.", "The remaining notes are on the crystal's structure and ground state.", "The gap in r²SCAN is typically 20 to 30% too narrow, by our tests."], "caution": "Some of these results are doubtful; see the notes after them.", "values": {"net_doping_per_cm3": [1e+18, 1e+19, 1e+20, 1e+21], "seebeck_coefficient_microvolt_per_K": {"300 K": [-292, -120, -33, null], "600 K": [-384, -197, -66, null], "900 K": [-441, -249, -96, null]}, "seebeck_coefficient_with_scattering_by_density_of_states_microvolt_per_K": {"300 K": [-240, -81, -11, null], "600 K": [-328, -144, -26, null], "900 K": [-380, -189, -43, null]}, "seebeck_coefficient_by_axis_microvolt_per_K": {"best conducting": {"300 K": [-292, -121, -33, null], "600 K": [-384, -197, -66, null], "900 K": [-442, -250, -98, null]}, "second": {"300 K": [-293, -121, -34, null], "600 K": [-385, -198, -67, null], "900 K": [-443, -251, -98, null]}, "third": {"300 K": [-291, -120, -32, null], "600 K": [-383, -195, -63, null], "900 K": [-438, -246, -92, null]}}, "conductivity_over_relaxation_time_1e18_per_ohm_m_s": {"300 K": [0.13, 1.2, 9.5, null], "600 K": [0.12, 1.2, 9.2, null], "900 K": [0.11, 1.1, 8.9, null]}, "conductivity_over_relaxation_time_by_axis_1e18_per_ohm_m_s": {"best conducting": {"300 K": [0.15, 1.4, 11, null], "600 K": [0.13, 1.3, 10, null], "900 K": [0.12, 1.2, 10, null]}, "second": {"300 K": [0.13, 1.2, 9.5, null], "600 K": [0.12, 1.1, 9.3, null], "900 K": [0.11, 1.1, 8.9, null]}, "third": {"300 K": [0.12, 1.1, 8.2, null], "600 K": [0.11, 1.0, 8.0, null], "900 K": [0.097, 0.95, 7.6, null]}}, "undoped_seebeck_coefficient_microvolt_per_K": {"900 K": -592}, "undoped_seebeck_coefficient_with_scattering_by_density_of_states_microvolt_per_K": {"900 K": -813}, "undoped_seebeck_coefficient_by_axis_microvolt_per_K": {"best conducting": {"900 K": -395}, "second": {"900 K": -746}, "third": {"900 K": -725}}, "undoped_conductivity_over_relaxation_time_1e18_per_ohm_m_s": {"900 K": 0.00072}, "undoped_conductivity_over_relaxation_time_by_axis_1e18_per_ohm_m_s": {"best conducting": {"900 K": 0.00092}, "second": {"900 K": 0.00066}, "third": {"900 K": 0.00059}}, "undoped_carriers_of_each_sign_per_cm3": {"900 K": 5600000000000000.0}, "fermi_level_above_the_conduction_band_bottom_eV": {"300 K": [-0.02, 0.07, 0.32, null], "600 K": [-0.1, 0.04, 0.31, null], "900 K": [-0.2, -0.01, 0.29, null]}, "conductivity_mass_in_electron_masses": {"300 K": [0.22, 0.23, 0.3, null], "600 K": [0.24, 0.24, 0.3, null], "900 K": [0.26, 0.26, 0.32, null]}, "seebeck_mass_in_electron_masses": {"300 K": [0.21, 0.21, 0.24, null], "600 K": [0.21, 0.22, 0.24, null], "900 K": [0.22, 0.22, 0.25, null]}, "highest_power_factor_over_relaxation_time_1e10_W_per_m_K2_s": {"300 K": 1.8, "600 K": 4.9, "900 K": 8.7}, "doping_at_that_power_factor_per_cm3": {"300 K": 8e+18, "600 K": 2e+19, "900 K": 5e+19}, "seebeck_coefficient_at_that_power_factor_microvolt_per_K": {"300 K": -132, "600 K": -136, "900 K": -138}, "gap_of_these_bands_eV": 1.47}, "structure": {"cell": {"a": 13.597, "b": 4.113, "c": 7.047, "beta": 100.27}, "sites": [["Mg", "2a", 0, 0, 0], ["Mg", "2a", 0.2533, 0, 0.7495], ["Hg", "2a", 0.5029, 0, 0.5053], ["Hg", "2a", 0.7493, 0, 0.2364], ["S", "2a", 0.0709, 0, 0.7035], ["S", "2a", 0.3114, 0, 0.4403], ["S", "2a", 0.5571, 0, 0.1745], ["S", "2a", 0.8171, 0, 0.9194]], "relaxed_in": "r²SCAN", "starting_structure": "a calculated one from the Alexandria database"}, "ground_state": {"method": "r²SCAN", "program": "dft", "energy_above_hull_meV_per_atom": 36, "magnetic_order": "none"}, "notes_on_the_results": {"notes": ["The bands have a gap of 1.47 eV, against a gap of 1.49 eV without spin–orbit coupling.", "Within 0.3 eV of their bottom, the conduction bands have minima at Γ (one valley).", "The undoped values hang on the gap, and the coefficient above all on the assumption that electrons and holes have the same relaxation time. At 900 K they hold only for a perfect crystal, since a real one's defects can outnumber so few carriers. At 900 K the coefficient can be tens of μV/K off, since the sums count no state over 18 kT from the Fermi level. At 300 and 600 K the gap is too wide for the sums to give them.", "A null Seebeck coefficient at one doping is where the Fermi level would lie over 0.5 eV beyond the gap, which wasn't calculated."]}, "run_times": {"this_property": ["r²SCAN+SOC single point with band energies, 4 runs (8 atoms, 60 k-points): from 9 s (bands at 5 k-points) to 50 s (bands at 190 k-points) on 16 vCPUs (Intel Xeon), summing to 1.9 min.", "BoltzTraP2, band interpolation and Boltzmann transport (8 atoms, 12 bands, 392 irreducible k-points): 30 s on 4 vCPUs (Intel Xeon).", "BoltzTraP2, band interpolation and search for valleys (8 atoms, 12 bands, 392 irreducible k-points): 24 s on 4 vCPUs (Intel Xeon).", "Together these used 34 vCPU-minutes."]}}